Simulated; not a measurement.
{"formula": "Sc2Ni4Al3", "space_group": "Cmce", "property": "core-level binding energy in X-ray photoemission", "of": {"line": "Sc 2p3/2"}, "method": {"name": "HSE06 without the valence electrons' spin–orbit coupling, with a core electron lifted to the Fermi level on one atom in a supercell of 36 atoms, and the valence electrons relaxed (ΔSCF)", "program": "dft", "known_error": "In our tests without moments, this calculation in HSE06 missed 25 measured lines of B to Ti by 0.45 eV on average, mostly on the low side."}, "notes": ["The energies are the calculation's own, with no measured line to set their scale. In the supercell, the DFT code's search for a lower state of the electrons was off. Satellites, vibrations and surfaces are left out."], "structure": {"cell": {"a": 5.24, "b": 14.736, "c": 6.68}, "sites": [["Sc", "8f", 0, 0.1019, 0.4121], ["Ni", "8e", 0.25, 0.4281, 0.25], ["Ni", "8f", 0, 0.1678, 0.0157], ["Al", "4a", 0, 0, 0], ["Al", "8e", 0.25, 0.263, 0.25]], "relaxed_in": "r²SCAN", "starting_structure": "a calculated one from the Alexandria database"}, "values": {"binding_energy_from_the_fermi_level_eV": 398.4, "counted_from": "the Fermi level"}, "ground_state": {"method": "r²SCAN", "program": "dft", "energy_above_hull_meV_per_atom": 53, "magnetic_order": "none"}, "notes_on_the_results": {"notes": ["The same calculation in plain r²SCAN gives 400.83 eV. Part of that difference is the core's own, and alike in all of the element's crystals."]}, "run_times": {"this_property": ["HSE06 single point (18 atoms, 96 k-points): 31 s on 16 vCPUs (AMD EPYC).", "HSE06 ΔSCF core-level binding energy from a ground state and a spin-polarised core-hole run (36 atoms, 48 k-points): 58 min on 32 vCPUs (Intel Xeon).", "r²SCAN single point (18 atoms, 96 k-points): 18 s on 4 vCPUs (Intel Xeon).", "r²SCAN ΔSCF core-level binding energy from a ground state and a spin-polarised core-hole run (36 atoms, 48 k-points): 4.7 min on 16 vCPUs (Intel Xeon).", "Together these used 32 vCPU-hours."]}}